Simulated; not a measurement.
{"material": "Pnma IrSi(101) on Pm-3m LaPd₃(100)", "family": "joints between two conductors", "design": {"substrate": "LaPd3", "film": "IrSi", "fit": 1}, "method": "One abrupt interface between two stoichiometric slabs in vacuum, at 0 K, with the film strained to the substrate. Indices are on the axes of each space group's standard setting. Each crystal was relaxed beforehand in r²SCAN+rVV10 in VASP. The learned potential PET-MAD ranked its faces and endings, and with D3 chose the arrangement, and but for magnetic metals and some other magnets set the film's thinning and inner displacements and each slab's far face, which DFT holds as they are. r²SCAN+rVV10 in our DFT code (PAW, 480 eV, dipole correction) relaxed up to 6 Å on each side of the interface, and the same atoms of each slab alone, for up to three pairs of endings. The values are those of the pair with the highest work of separation less the cost of its two cuts, which is the potential's less what the bare slabs gain in DFT.", "check_against_measurements": {"summary": "The works were compared with published values for 30 pairs. The 6 pairs of solid elements, whose values rest on estimated surface energies, were 0.27 J/m² off (root mean square), but the 24 of a metal on a carbide, nitride or boride, mostly measured as liquid drops and then raised by 28% (the median by which the solid metals' calculated surface energies exceed their liquids' measured surface tensions), were 1.3 J/m² too high on average, and their differences hardly beat predicting none (1.15 against 1.26 J/m²). The work functions of 41 faces, nearly all of elements, were 0.31 eV off, and 0.11 eV too low on average. Works between other compounds, and the distance, are unchecked. About a fifth of the library was added after this comparison: most of its magnets, ordered alloys and semimetals, every crystal of over 24 atoms, and those with Pr, Nd or a noble gas.", "properties": {"work of separation": {"bar": "missed, with an error in a change of 1.18 J/m², against a bar of 0.45 and 1.44 for predicting no change", "least_change_taken_as_resolved": "1.45 J/m²"}, "contact potential": {"bar": "missed, with an error in a change of 0.41 eV, against a bar of 0.30 and 0.82 for predicting no change", "least_change_taken_as_resolved": "0.45 eV"}}}, "warnings": ["Nothing tests how far the two crystals would react in time, or whether this interface could be grown. Other faces, endings or oxygen contents can give very different values."], "caution": "Some of these results are doubtful; see the notes after them.", "substrate": {"formula": "LaPd3", "space_group": "Pm-3m", "lattice_lengths_A": [4.184, 4.184, 4.184], "face": "(100)", "cells_in_the_ending": 1, "outer_planes_before_relaxing": "Pd₂, LaPd at 2.1 Å", "on_the_relaxed_bare_face": "each element's outermost atom lies at a depth of 0.0 Å for Pd and 1.9 Å for La", "bare_work_function_eV": 4.77}, "film": {"formula": "IrSi", "space_group": "Pnma", "lattice_lengths_A": [5.529, 3.248, 6.244], "face": "(101)", "cells_in_the_ending": 1, "outer_planes_before_relaxing": "Si, Ir₂Si at 0.7 Å, Ir₂Si at 2.5 Å", "on_the_relaxed_bare_face": "each element's outermost atom lies at a depth of 0.0 Å for Si and 0.6 Å for Ir", "note": "The lattice lengths are the unstrained crystal's, and the bare levels the strained film's.", "bare_work_function_eV": 5.21}, "fit": "4 cells of IrSi(101) on 6 of LaPd₃(100), with [10-1] along [010], in 105.0 Å² and 168 atoms; the film is strained by +0.3% and −3.4% in the plane and +1.8% along its normal", "values": {"work_of_separation_J_per_m2": 3.49, "shortest_distance_across_A": 2.36, "contact_potential_eV": 0.45}, "standard_errors": {}, "definitions": {"work_of_separation_J_per_m2": "The energy to part the interface into two relaxed slabs, with the film still strained.", "shortest_distance_across_A": "The shortest distance between an atom of the substrate and one of the film.", "contact_potential_eV": "The film's work function less the substrate's, on the bare faces that join."}, "search": ["the learned potential PET-MAD, with D3's dispersion, relaxed 32 placings of 2 pairs of endings, and has a work of separation of 3.52 J/m² for this one", "LaPd₃ ends, before relaxing and in one cell of its face, in Pd₂, LaPd at 2.1 Å", "IrSi ends, before relaxing and in one cell of its face, in Si, Ir₂Si at 0.7 Å, Ir₂Si at 2.5 Å"], "other_endings": ["in the same DFT with LaPd₃ ending in LaPd, Pd₂ at 2.1 Å, which ranks 0.75 J/m² behind: contact potential +2.16 eV and work of separation 2.72 J/m², with a bare work function of 3.05 eV for LaPd₃ and Si–Pd nearest across (its joined cell's furthest atom, of Pd, moved 0.40 Å)"], "bonding": "shortest distance across 2.36 Å (Si–Pd, the film's atom first); contacts within 1.17 times their covalent radii and 0.7 Å of both atoms' shortest: Si–Pd 19.0 per nm² at 2.36–2.62 Å, Ir–Pd 19.0 per nm² at 2.63–3.05 Å", "structure": {"cell_A": [[8.368, 0.0, 0.0], [0.0, 12.551, 0.0], [0.0, 0.0, 38.4]], "symbols": "La Pd Pd Pd La Pd Pd Pd La Pd Pd Pd La Pd Pd Pd La Pd Pd Pd La Pd Pd Pd La Pd Pd Pd La Pd Pd Pd La Pd Pd Pd La Pd Pd Pd La Pd Pd Pd La Pd Pd Pd La Pd Pd Pd La Pd Pd Pd La Pd Pd Pd La Pd Pd Pd La Pd Pd Pd La Pd Pd Pd Si Si Ir Ir Ir Ir Si Si Si Si Ir Ir Ir Ir Si Si Si Si Ir Ir Ir Ir Si Si Si Si Ir Ir Ir Ir Si Si Si Si Ir Ir Ir Ir Si Si Si Si Ir Ir Ir Ir Si Si Si Si Ir Ir Ir Ir Si Si Si Si Ir Ir Ir Ir Si Si Si Si Ir Ir Ir Ir Si Si Si Si Ir Ir Ir Ir Si Si Si Si Ir Ir Ir Ir Si Si Si Si Ir Ir Ir Ir Si Si", "substrate_atoms": 72, "positions_from_the_learned_potential_A": [[0.0, 0.0, 7.38], [2.09, 2.09, 7.76], [0.0, 2.09, 9.58], [2.09, 12.55, 9.58], [8.36, 12.55, 11.71], [2.09, 2.09, 11.69], [0.0, 2.07, 13.76], [2.09, 0.07, 13.76], [0.14, 12.46, 16.05], [1.97, 2.2, 15.77], [8.13, 2.21, 17.91], [2.3, 1.03, 18.28], [0.0, 4.18, 7.38], [2.09, 6.27, 7.76], [0.0, 6.28, 9.58], [2.09, 4.18, 9.58], [8.36, 4.18, 11.71], [2.09, 6.27, 11.69], [8.36, 6.3, 13.76], [2.04, 4.18, 13.76], [8.11, 4.19, 15.94], [1.97, 6.17, 15.77], [8.13, 6.16, 17.92], [1.94, 4.18, 18.14], [0.0, 8.37, 7.38], [2.09, 10.46, 7.76], [0.0, 10.46, 9.58], [2.09, 8.36, 9.58], [8.36, 8.37, 11.71], [2.09, 10.46, 11.69], [0.02, 10.46, 13.78], [2.09, 8.3, 13.76], [0.14, 8.45, 16.06], [2.21, 10.46, 15.51], [7.6, 10.45, 18.43], [1.9, 10.45, 18.17], [4.18, 0.0, 7.38], [6.28, 2.09, 7.76], [4.19, 2.09, 9.58], [6.28, 12.55, 9.58], [4.18, 12.55, 11.71], [6.27, 2.09, 11.69], [4.14, 2.1, 13.78], [6.3, 12.5, 13.78], [4.11, 0.11, 15.97], [6.29, 2.01, 15.61], [5.28, 2.7, 18.04], [6.24, 0.15, 17.81], [4.18, 4.18, 7.38], [6.28, 6.27, 7.76], [4.19, 6.28, 9.58], [6.28, 4.18, 9.58], [4.18, 4.18, 11.71], [6.27, 6.27, 11.69], [4.14, 6.26, 13.78], [6.21, 4.19, 13.75], [4.09, 4.19, 15.92], [6.29, 6.36, 15.61], [2.31, 7.31, 18.29], [5.3, 5.64, 18.05], [4.18, 8.37, 7.38], [6.28, 10.46, 7.76], [4.19, 10.46, 9.58], [6.28, 8.36, 9.58], [4.18, 8.37, 11.71], [6.27, 10.46, 11.69], [4.29, 10.46, 13.76], [6.3, 8.41, 13.78], [4.1, 8.27, 15.97], [6.35, 10.45, 15.76], [4.55, 10.46, 17.79], [6.23, 8.21, 17.81], [4.05, 10.44, 31.02], [0.31, 10.44, 30.66], [2.2, 12.01, 30.43], [6.33, 10.44, 30.29], [8.28, 12.01, 28.7], [4.0, 10.44, 28.63], [5.86, 12.01, 28.53], [2.21, 12.01, 28.0], [0.34, 10.44, 26.92], [5.06, 10.45, 26.46], [6.85, 12.01, 26.23], [2.65, 10.44, 26.18], [4.64, 12.04, 24.51], [0.43, 10.45, 24.48], [2.21, 12.02, 24.23], [6.96, 12.04, 23.77], [5.07, 10.45, 22.77], [1.41, 10.45, 22.14], [3.24, 12.0, 22.06], [7.39, 10.45, 22.06], [0.94, 12.0, 20.36], [5.16, 10.46, 20.39], [6.95, 12.08, 20.08], [3.29, 11.9, 19.61], [4.05, 1.03, 31.02], [0.31, 1.03, 30.66], [2.2, 2.6, 30.43], [6.33, 1.03, 30.29], [8.28, 2.6, 28.7], [4.0, 1.03, 28.63], [5.86, 2.6, 28.53], [2.21, 2.6, 28.0], [0.34, 1.03, 26.92], [5.06, 1.03, 26.46], [6.85, 2.6, 26.23], [2.65, 1.03, 26.18], [4.64, 2.6, 24.51], [0.42, 1.05, 24.47], [2.22, 2.6, 24.23], [6.95, 2.62, 23.79], [5.06, 1.04, 22.7], [1.41, 1.03, 22.13], [3.25, 2.6, 22.05], [7.37, 1.09, 21.99], [0.95, 2.61, 20.36], [5.04, 0.96, 20.3], [6.92, 2.59, 19.98], [3.3, 2.73, 19.6], [4.05, 4.16, 31.02], [0.31, 4.17, 30.66], [2.2, 5.73, 30.43], [6.33, 4.16, 30.29], [8.28, 5.74, 28.7], [4.0, 4.17, 28.63], [5.86, 5.74, 28.53], [2.21, 5.74, 28.0], [0.34, 4.17, 26.92], [5.06, 4.17, 26.46], [6.85, 5.74, 26.23], [2.65, 4.17, 26.18], [4.64, 5.75, 24.51], [0.43, 4.17, 24.47], [2.22, 5.74, 24.23], [6.95, 5.73, 23.79], [5.06, 4.17, 22.76], [1.41, 4.17, 22.14], [3.26, 5.74, 22.04], [7.38, 4.17, 22.03], [0.96, 5.74, 20.36], [5.12, 4.16, 20.38], [6.92, 5.75, 20.0], [3.31, 5.61, 19.6], [4.05, 7.3, 31.02], [0.31, 7.3, 30.66], [2.2, 8.87, 30.43], [6.33, 7.3, 30.29], [8.28, 8.87, 28.7], [4.0, 7.31, 28.63], [5.86, 8.87, 28.53], [2.21, 8.88, 28.0], [0.34, 7.3, 26.92], [5.06, 7.31, 26.46], [6.85, 8.88, 26.23], [2.65, 7.31, 26.18], [4.64, 8.85, 24.5], [0.42, 7.3, 24.46], [2.21, 8.88, 24.23], [6.96, 8.86, 23.77], [5.06, 7.31, 22.7], [1.41, 7.31, 22.13], [3.24, 8.89, 22.06], [7.37, 7.25, 21.99], [0.93, 8.9, 20.36], [5.03, 7.4, 20.29], [6.95, 8.83, 20.09], [3.3, 9.01, 19.61]], "relaxed_positions_A": [[0.0, 0.0, 7.38], [2.09, 2.09, 7.76], [0.0, 2.09, 9.58], [2.09, 12.55, 9.58], [8.36, 12.55, 11.71], [2.09, 2.09, 11.69], [-0.01, 2.08, 13.77], [2.07, 0.06, 13.77], [0.09, 12.46, 16.05], [1.97, 2.19, 15.77], [8.09, 2.18, 17.93], [2.2, 1.02, 18.27], [0.0, 4.18, 7.38], [2.09, 6.27, 7.76], [0.0, 6.28, 9.58], [2.09, 4.18, 9.58], [8.36, 4.18, 11.71], [2.09, 6.27, 11.69], [8.36, 6.29, 13.77], [2.04, 4.18, 13.78], [8.13, 4.18, 15.95], [1.97, 6.18, 15.77], [8.1, 6.18, 17.94], [1.91, 4.17, 18.12], [0.0, 8.37, 7.38], [2.09, 10.46, 7.76], [0.0, 10.46, 9.58], [2.09, 8.36, 9.58], [8.36, 8.37, 11.71], [2.09, 10.46, 11.69], [-0.02, 10.46, 13.78], [2.07, 8.3, 13.77], [0.09, 8.45, 16.06], [2.17, 10.46, 15.5], [7.61, 10.45, 18.47], [1.89, 10.45, 18.17], [4.18, 0.0, 7.38], [6.28, 2.09, 7.76], [4.19, 2.09, 9.58], [6.28, 12.55, 9.58], [4.18, 12.55, 11.71], [6.27, 2.09, 11.69], [4.14, 2.1, 13.77], [6.28, 12.51, 13.78], [4.08, 0.11, 15.95], [6.28, 2.01, 15.63], [5.31, 2.7, 18.05], [6.2, 0.11, 17.84], [4.18, 4.18, 7.38], [6.28, 6.27, 7.76], [4.19, 6.28, 9.58], [6.28, 4.18, 9.58], [4.18, 4.18, 11.71], [6.27, 6.27, 11.69], [4.14, 6.26, 13.77], [6.23, 4.18, 13.75], [4.12, 4.18, 15.91], [6.28, 6.36, 15.63], [2.22, 7.31, 18.29], [5.32, 5.65, 18.07], [4.18, 8.37, 7.38], [6.28, 10.46, 7.76], [4.19, 10.46, 9.58], [6.28, 8.36, 9.58], [4.18, 8.37, 11.71], [6.27, 10.46, 11.69], [4.25, 10.46, 13.75], [6.28, 8.4, 13.78], [4.08, 8.26, 15.95], [6.3, 10.46, 15.77], [4.51, 10.46, 17.8], [6.19, 8.25, 17.84], [4.12, 10.44, 31.02], [0.38, 10.45, 30.65], [2.27, 12.01, 30.43], [6.4, 10.44, 30.28], [8.35, 12.02, 28.69], [4.07, 10.45, 28.62], [5.93, 12.02, 28.52], [2.27, 12.02, 27.99], [0.4, 10.45, 26.91], [5.13, 10.45, 26.45], [6.92, 12.02, 26.22], [2.72, 10.45, 26.17], [4.69, 12.04, 24.49], [0.47, 10.45, 24.46], [2.26, 12.02, 24.24], [7.01, 12.06, 23.75], [5.13, 10.45, 22.75], [1.43, 10.45, 22.17], [3.28, 11.97, 22.04], [7.42, 10.46, 22.04], [0.96, 12.01, 20.37], [5.2, 10.46, 20.34], [6.97, 12.1, 20.12], [3.29, 11.94, 19.58], [4.12, 1.03, 31.02], [0.38, 1.03, 30.65], [2.27, 2.6, 30.43], [6.4, 1.03, 30.28], [8.35, 2.6, 28.69], [4.07, 1.04, 28.62], [5.93, 2.6, 28.52], [2.27, 2.6, 27.99], [0.4, 1.03, 26.91], [5.13, 1.04, 26.45], [6.92, 2.6, 26.22], [2.72, 1.04, 26.17], [4.68, 2.6, 24.51], [0.46, 1.04, 24.45], [2.26, 2.6, 24.23], [6.99, 2.62, 23.8], [5.1, 1.05, 22.7], [1.47, 1.04, 22.15], [3.29, 2.59, 22.04], [7.41, 1.15, 21.96], [0.99, 2.63, 20.36], [5.04, 0.98, 20.29], [6.94, 2.63, 19.99], [3.3, 2.72, 19.55], [4.12, 4.17, 31.02], [0.38, 4.17, 30.65], [2.27, 5.74, 30.43], [6.4, 4.17, 30.28], [8.35, 5.74, 28.69], [4.07, 4.17, 28.62], [5.93, 5.74, 28.52], [2.27, 5.74, 27.99], [0.4, 4.17, 26.91], [5.13, 4.18, 26.45], [6.92, 5.74, 26.22], [2.72, 4.17, 26.17], [4.68, 5.75, 24.51], [0.47, 4.17, 24.45], [2.26, 5.75, 24.23], [6.99, 5.72, 23.79], [5.1, 4.17, 22.75], [1.46, 4.17, 22.17], [3.29, 5.75, 22.03], [7.4, 4.17, 21.99], [0.99, 5.71, 20.36], [5.08, 4.16, 20.37], [6.94, 5.72, 20.0], [3.3, 5.61, 19.56], [4.12, 7.31, 31.02], [0.38, 7.31, 30.65], [2.27, 8.88, 30.43], [6.4, 7.31, 30.28], [8.35, 8.88, 28.69], [4.07, 7.31, 28.62], [5.93, 8.88, 28.52], [2.27, 8.88, 27.99], [0.4, 7.31, 26.91], [5.13, 7.31, 26.45], [6.92, 8.88, 26.22], [2.72, 7.31, 26.17], [4.69, 8.86, 24.49], [0.46, 7.3, 24.44], [2.26, 8.88, 24.24], [7.01, 8.84, 23.74], [5.1, 7.3, 22.7], [1.47, 7.31, 22.14], [3.28, 8.93, 22.04], [7.41, 7.19, 21.96], [0.95, 8.89, 20.37], [5.04, 7.38, 20.29], [6.97, 8.81, 20.12], [3.29, 8.98, 19.58]], "largest_force_eV_per_A": 0.039}, "notes_on_the_results": {"warnings": ["The joined cell has rearranged, moving an atom of Pd in LaPd₃ by 2.2 Å, and another search could end elsewhere.", "Alone, the slab of LaPd₃ has rearranged, moving an atom of Pd by 2.4 Å, much as in the joined cell. Its bare levels are that slab's, and the work is measured against it."]}, "run_times": ["structure search with the learned potential PET-MAD and D3 (168 atoms): 388 s on 16 vCPUs (AMD EPYC).", "r²SCAN+rVV10 relaxation of a slab in our DFT code, 5 runs (72 to 168 atoms): 33 to 647 s each on 16 vCPUs (AMD EPYC).", "r²SCAN+rVV10 single point of a slab in our DFT code, 2 runs (168 atoms): 429 to 434 s each on 60 vCPUs (AMD EPYC).", "r²SCAN+rVV10 single point of a slab in our DFT code, 3 runs (72 to 96 atoms): 60 to 119 s each on 16 vCPUs (AMD EPYC, Intel Xeon)."]}